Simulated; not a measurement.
{"formula": "Ti3O5(OH)2", "space_group": "C2/m", "property": "the band gap in LAK, TASK, mTASK or HLE17, semilocal stand-ins for a hybrid", "method": {"name": "a meta-GGA made for gaps, starting from the crystal as relaxed in r²SCAN+rVV10", "program": "VASP 6.6.1", "settings": {"functional": "HLE17"}, "run_in": "HLE17", "in_general": "Each meta-GGA is self-consistent on the ground state's structure and magnetic order, without spin–orbit coupling. Against measured gaps, our mean signed errors for s–p semiconductors and for insulators over 4.5 eV were: TASK +0.1 and −0.5 eV, mTASK +0.4 and +0.5, LAK −0.2 and −2.4, HLE17 −0.3 and −1.7, and r²SCAN −0.6 and −2.5. All were low for oxides with empty d shells, and TASK averaged −0.7 in oxides and fluorides. VASP gives the levels, and our own scripts find the band edges. Any check in GPAW calls Libxc through a wrapper of our own for LAK and HLE17, and makes some of its PAW files afresh.", "caveats": ["HLE17's authors scaled its exchange and correlation empirically, partly to match semiconductors' measured band gaps, and this crystal may have been among those used."]}, "values": {"band_gap_in_HLE17_in_eV": 3.14, "excess_of_the_least_direct_gap_over_the_band_gap_in_HLE17_in_eV": 0.04}, "structure": {"cell": {"a": 15.793, "b": 3.724, "c": 9.412, "beta": 98.29}, "sites": [["Ti", "4i", 0.1229, 0, 0.349], ["Ti", "4i", 0.1736, 0, 0.0172], ["Ti", "4i", 0.2286, 0, 0.7162], ["O", "4i", 0.0131, 0, 0.3581], ["O", "4i", 0.0779, 0, 0.1165], ["O", "4i", 0.133, 0, 0.8322], ["O", "4i", 0.1695, 0, 0.545], ["O", "4i", 0.2393, 0, 0.244], ["O", "4i", 0.2936, 0, 0.9545], ["O", "4i", 0.3467, 0, 0.6699], ["H", "4i", 0.0163, 0, 0.104], ["H", "4i", 0.044, 0, 0.6983]], "relaxed_in": "r²SCAN+rVV10", "starting_structure": "a calculated one from the Materials Project"}, "notes_on_the_results": {"notes": ["Band gap in HLE17, by VASP, on the structure that r²SCAN+rVV10 gave: 3.14 eV, indirect, from a point near k = (0.17, 0.17, 0.33) to the zone-boundary point k = (1, 0, 0). The least direct gap is 3.18 eV, at a point near k = (0.2, 0, 0.3). Here k is in the reciprocal axes of the conventional cell.", "Band gap in r²SCAN+rVV10 itself, by our DFT code in the ground state: 3.54 eV, indirect, from a point near k = (0.22, 0.13, 0.2) to the zone-boundary point k = (1, 0, 0)."]}, "run_times": {"this_calculation": ["VASP, HLE17 ground state and band-edge search (24 atoms, 36 k-points): 23 min on 16 vCPUs (AMD EPYC)."]}}